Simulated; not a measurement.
{"formula": "Y3Ag3Ga8", "space_group": "Immm", "property": "electric field gradients and quadrupole couplings", "method": {"name": "r²SCAN", "program": "dft", "known_error": "In our tests on 74 crystals, 83 quadrupole couplings of various elements lay typically 10% from the measured ones, and within 25% four times in five, though small ones can be far off."}, "notes": ["The gradients are for atoms at rest. Vzz is the tensor's principal value of largest size. A coupling is the size of eQVzz/h, for the isotope's tabulated quadrupole moment Q (Stone, IAEA, INDC(NDS)-0833, 2021). A site's number counts its element's sites in the structure's order."], "caution": "Some of these results are doubtful; see the notes after them.", "structure": {"cell": {"a": 4.278, "b": 9.511, "c": 12.927}, "sites": [["Y", "2a", 0, 0, 0], ["Y", "4i", 0, 0, 0.3011], ["Ag", "2d", 0.5, 0, 0.5], ["Ag", "4h", 0, 0.1977, 0.5], ["Ga", "8l", 0, 0.2808, 0.143], ["Ga", "8l", 0, 0.3692, 0.3407]], "relaxed_in": "r²SCAN", "starting_structure": "a calculated one from the Materials Project"}, "values": {"sites": {"Y1": {"Vzz_1e21_V_per_m2": 3.05, "asymmetry": 0.41}, "Y2": {"Vzz_1e21_V_per_m2": 3.42, "asymmetry": 0.33}, "Ag1": {"Vzz_1e21_V_per_m2": -2.86, "asymmetry": 0.69}, "Ag2": {"Vzz_1e21_V_per_m2": -1.6, "asymmetry": 0.05}, "Ga1": {"Vzz_1e21_V_per_m2": 5.05, "asymmetry": 0.99, "isotope": "69Ga", "quadrupole_coupling_size_MHz": 20.9, "highest_NQR_line_MHz": 12.0}, "Ga2": {"Vzz_1e21_V_per_m2": 2.33, "asymmetry": 0.54, "Vzz_axis": "at 43° to its shortest bond (to Ga)", "isotope": "69Ga", "quadrupole_coupling_size_MHz": 9.65, "highest_NQR_line_MHz": 5.05}}}, "ground_state": {"method": "r²SCAN", "program": "dft", "energy_above_hull_meV_per_atom": 1, "magnetic_order": "none"}, "notes_on_the_results": {"notes": ["By Löwdin's projections, Ga1's p orbital along the axis of Vzz holds 0.73 electrons, and the two across it 0.82 each on average; Ga2's p orbital along the axis of Vzz holds 0.75 electrons, and the two across it 0.82 each on average. These counts move charge from anions to cations, so they compare only between sites with like neighbours, and to about 0.03 electron. In our tests an imbalance of under 0.2 electron followed the gradient poorly.", "At Y1, Y2, Ag1 and Ag2, a coarser mesh of k-points may change the gradient by up to a quarter, or by 0.04 × 10²¹ V/m² where it is small.", "Where the asymmetry is near 1, Vzz's sign and axis say little."]}, "run_times": {"this_property": ["r²SCAN single point with electric field gradients, 2 runs (14 atoms): 16 s (400 k-points) and 19 s (675 k-points) on 16 vCPUs (AMD EPYC).", "r²SCAN single point (14 atoms, 400 k-points): 19 s on 16 vCPUs (AMD EPYC).", "Together these used 14 vCPU-minutes."]}}